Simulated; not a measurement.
{"formula": "MgCoFe4O8", "space_group": "R3m", "property": "relaxed structure and formation energy", "method": {"name": "r²SCAN+U (U = 2.3 eV on Co and 2.5 eV on Fe)", "program": "dft", "known_error": "On oxides and halides with a U in our tests, it missed measured formation enthalpies by 0.03 eV per atom and volumes by 1% on average. Its competing phases and elements may have used any of our builds. Put on one zero, their energies agreed within 0.13 meV per atom in nine of ten, but about one magnetic run in fifty ended in another state."}, "notes": ["A learned potential took the relaxation's first steps, and DFT finished it. No distortion of lower symmetry was looked for, except any that an order of spins or orbitals brings, so the crystal may be unstable against one.", "The hull is built from a list of measured and predicted phases of these elements, in the same method. Most of those were relaxed by a learned potential and then loosely by DFT, which in a few left the potential's cell as it was.", "The energies of the metals with a U, and of O₂, F₂ and Cl₂, each have a shift that is fitted to measured formation enthalpies.", "A label such as Fe1 counts that element's sites, in the structure's order.", "The formation energy is relative to hcp Mg, Co's fitted energy, Fe's fitted energy and O₂'s fitted energy.", "Our list of phases has no other structure of this formula, so none was compared.", "The relaxed crystal is itself among the listed phases, one from the Materials Project.", "In our tests on oxides, the gap in r²SCAN with a U missed measured ones by 0.5 eV on average, and was about as often too wide as too narrow.", "r²SCAN+U can choose the wrong magnetic order, or give one to a crystal that really has none."], "caution": "Some of these results are doubtful; see the notes after them.", "values": {"formation_energy_eV_per_atom": -1.842, "energy_above_hull_meV_per_atom": 13, "band_gap_eV": 1.31, "gap_is_direct": false, "least_direct_gap_eV": 1.73, "density_g_per_cm3": 4.85, "volume_Å3_per_atom": 10.64, "magnetic_order": "ferrimagnetic", "kind_of_order_is_decided_in_this_method": true, "net_moment_μB_per_formula_unit": 7.0, "dimensions_of_bonding": 3, "is_polar": true, "nearest_neighbours_Å": {"Fe–O": 1.91, "Co–O": 1.95, "Mg–O": 2.05}, "neighbours": {"Mg": "6 O (3 at 2.05 and 3 at 2.08 Å) [MgO₆ octahedron, angles 84 to 95°]", "Co": "4 O (3 at 1.95 and 1 at 1.98 Å) [CoO₄ tetrahedron]", "Fe1": "4 O (3 at 1.91 and 1 at 1.93 Å) [FeO₄ tetrahedron]", "Fe2": "6 O at 1.99 to 2.08 Å [FeO₆ octahedron, angles 86 to 94°]", "O1": "1 Co at 1.98 Å and 3 Fe at 2.03 Å", "O2": "4 Fe (1 at 1.93 and 3 at 2.08 Å)", "O3": "1 Co at 1.95 Å, 2 Fe at 1.99 Å and 1 Mg at 2.05 Å", "O4": "3 Fe (1 at 1.91 and 2 at 2.05 Å) and 1 Mg at 2.08 Å"}, "shortest_distances_of_other_pairs_Å": {"Fe–Fe": 2.93, "Mg–Fe": 2.94, "Co–Fe": 3.46, "Mg–Co": 3.49}, "lowest_mixture_of_other_formulas": [{"formula": "MgFe2O4", "space_group": "P4_122", "share_of_atoms": 0.5, "formation_energy_eV_per_atom": -2.111, "structure_is_from": "the Materials Project"}, {"formula": "CoFe2O4", "space_group": "Imma", "share_of_atoms": 0.5, "formation_energy_eV_per_atom": -1.6, "structure_is_from": "the Materials Project"}], "energy_above_that_mixture_meV_per_atom": 13}, "structure": {"cell": {"a": 5.946, "c": 14.593}, "sites": [["Mg", "3a", 0, 0, 0], ["Co", "3a", 0, 0, 0.3772], ["Fe", "3a", 0, 0, 0.6217], ["Fe", "9b", 0.1691, 0.8309, 0.8318], ["O", "3a", 0, 0, 0.2417], ["O", "3a", 0, 0, 0.7538], ["O", "9b", 0.1545, 0.8455, 0.0888], ["O", "9b", 0.1745, 0.8255, 0.5783]], "relaxed_in": "r²SCAN+U (U = 2.3 eV on Co and 2.5 eV on Fe)", "before_relaxation": {"source": "a calculated one from the Materials Project", "space_group": "R3m", "cell": {"a": 6.03, "c": 14.835}, "sites": [["Mg", "3a", 0, 0, 0], ["Co", "3a", 0, 0, 0.3764], ["Fe", "3a", 0, 0, 0.6225], ["Fe", "9b", 0.1693, 0.8307, 0.8315], ["O", "3a", 0, 0, 0.24], ["O", "3a", 0, 0, 0.7564], ["O", "9b", 0.1541, 0.8459, 0.0881], ["O", "9b", 0.1746, 0.8254, 0.5788]]}}, "notes_on_the_results": {"notes": ["Through its 6 O, Mg shares edges with 6 Fe, and corners with 3 Co and 3 Fe. Through its 4 O, Co shares corners with 3 Mg and 9 Fe. Through its 4 O, Fe1 shares corners with 3 Mg and 9 Fe (Fe–O–Fe 123°). Through its 6 O, Fe2 shares edges with 2 Mg and 4 Fe, and corners with 3 Co and 3 Fe (Fe–O–Fe 123°).", "Occupations of the d shells' natural orbitals, out of 1 for each spin, with U = 2.3 eV on Co and 2.5 eV on Fe: Co, majority 0.99 × 3, 0.98 × 2 and minority 1.00 × 2, 0.11 × 2, 0.10; Fe1, majority 0.99 × 5 and minority 0.21 × 2, 0.20, 0.13 × 2; Fe2, majority 1.00 × 3, 0.99 × 2 and minority 0.28, 0.27, 0.10, 0.08 × 2.", "The electrons with a U may settle in several states, and this is the lowest that a search found in this cell.", "The band gap runs from the top of the valence bands at the zone-boundary point k = (0, 0.5, 1) in the majority spin to the bottom of the conduction bands at Γ in the other. The least direct gap within one spin lies at the zone-boundary point k = (0, 0.5, 1). Here k is in the reciprocal axes of the conventional cell."]}, "run_times": {"relaxation_and_ground_state": ["The learned potential PET-OMat, first guess at the structure, which DFT may not use (14 atoms): 10 s on 4 vCPUs (Intel Xeon).", "r²SCAN+U single point, 19 runs: from 10 s (14 atoms, 4×4×4 k-mesh, light settings) to 48 s (14 atoms, 320 k-points, spin-polarised) on 4 vCPUs (AMD EPYC), summing to 6.0 min.", "r²SCAN+U single point (14 atoms, 7×7×7 k-mesh, spin-polarised): 14 s on 16 vCPUs (AMD EPYC).", "r²SCAN+U search for the lowest filling of the orbitals, 2 runs (14 atoms, 16 k-points, spin-polarised, light settings): 9 to 47 s each on 4 vCPUs (AMD EPYC).", "r²SCAN+U relaxation, 2 runs (14 atoms, 4×4×4 k-mesh, spin-polarised, 6 steps): 28 to 29 s each on 4 vCPUs (AMD EPYC).", "r²SCAN+U single point with band energies, 3 runs (14 atoms, 320 k-points, spin-polarised): from 13 s (bands at 60 k-points) to 17 s (bands at 20 k-points) on 16 vCPUs (AMD EPYC), summing to 46 s.", "Together these used 48 vCPU-minutes."]}}